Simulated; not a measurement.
{"formula": "Cu2Au4Ge", "space_group": "Cmmm", "property": "optical response and colour of a metal", "method": {"name": "r²SCAN", "program": "dft", "known_error": "In our tests on 21 metals, its reflectance near 633 nm missed the measured one by 4 percentage points in the median, but by 19 to 28 in copper, TiN and AuAl₂, and in an earlier test by 38 in VN."}, "notes": ["The spectrum is that of independent particles, without local fields or spin–orbit coupling. The free electrons' damping isn't calculated, but taken as 0.1 eV. The transitions between bands are smeared by 0.1 eV, and their lifetimes, which would smooth peaks and dips, are left out.", "A reflectance is a flat surface's at normal incidence, and the colour is that of its mirror reflection in daylight. They and ε are means over polarisations. The film is free-standing and has that mean ε, and the sunlight is AM1.5G. The sphere is far smaller than the wavelength, and a value for a range is a mean over photon energy.", "r²SCAN puts the filled d bands of Cu and Au too high, so any transitions from them begin too low, in a true metal by some tenths of an eV.", "The lowest plasmon is taken as the first energy at which ε₁ rises through zero with an ε₂ under 2, or under 5 if that zero is sharp."], "structure": {"cell": {"a": 7.376, "b": 7.49, "c": 4.179}, "sites": [["Cu", "4g", 0.3124, 0, 0], ["Au", "4f", 0.25, 0.25, 0.5], ["Au", "4i", 0, 0.1823, 0], ["Ge", "2c", 0.5, 0, 0.5]], "relaxed_in": "r²SCAN", "starting_structure": "a calculated one from the Alexandria database"}, "values": {"unscreened_plasma_energy_of_free_electrons_eV": 5.85, "least_unscreened_plasma_energy_over_polarisations_eV": 4.73, "polarisation_of_plasmon_and_onset": "along c", "lowest_plasmon_eV": null, "interband_onset_eV": null, "reflectance_percent": {"450 nm": 56, "550 nm": 65, "633 nm": 71, "650 nm": 71}, "permittivity_at_633_nm": {"ε1": -14, "ε2": 17}, "interband_ε2": {"0.5 eV": 82, "0.75 eV": 70, "1 eV": 45, "1.25 eV": 27, "1.5 eV": 23, "2 eV": 16, "3 eV": 8.9, "5 eV": 5.8}, "plasmonic_quality_−ε1/ε2_at_633_nm": 0.78, "colour_CIELAB": {"L*": 85, "a*": 1, "b*": 9, "C*": 9}, "sunlight_absorbed_by_an_opaque_piece_percent": 29, "daylight_through_a_10_nm_film_percent": 29, "width_of_hyperbolic_range_eV": 0.0, "absorption_of_a_small_sphere_in_water_um2_per_um3": {"400 to 700 nm": 21, "700 to 1350 nm": 3.5}, "mean_interband_ε2_from_800_to_2500_nm": 47}, "ground_state": {"method": "r²SCAN", "program": "dft", "energy_above_hull_meV_per_atom": 95, "magnetic_order": "none"}, "notes_on_the_results": {"notes": ["The free electrons' plasma energy is 5.85 eV (6.2 along a, 4.7 along b and 6.5 along c). The plasmon is given for light polarised along c, where the crystal conducts best. That polarisation's ε₁ first rises through zero at 8.37 eV, but with an ε₂ of 3.3 that is too damped to count as a plasmon. With such a loss a zero counts only if its width is under a fifth of its energy, and this one's width is more than that energy. That polarisation has no plasmon up to 22 eV.", "For light polarised along c, the ε₂ of the transitions between bands is already over 1 at 0.3 eV, the lowest energy that is looked at, so no onset is given.", "At 633 nm, depending on the polarisation, it reflects 73% along a, 69% along b and 70% along c, a contrast of 4 points.", "The absorption of a small sphere of it in water has no strong, clear peak between 0.5 and 5 eV, but rises to 85 μm² per μm³ by 5 eV. The sphere's plasmon needs ε₁ near −3.5 and a small ε₂.", "From 0.63 eV to 0.69 eV, ε₁ is negative for one polarisation and positive for another. But to count as hyperbolic it has to be larger in size than ε₂ in both, and no such range is 0.05 eV wide. Within that stretch it comes nearest at 0.65 eV, where ε is −87 + 101i along a, 1.1 + 92i along b and −94 + 60i along c."]}, "run_times": {"this_property": ["r²SCAN single point with independent-particle optics (7 atoms, 512 k-points, 101 bands, k·p interpolation between the k-points): 87 s on 4 vCPUs (AMD EPYC)."]}}